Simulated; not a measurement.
{"formula": "Ca2Pd3AuAs4", "space_group": "P-4m2", "property": "electric field gradients and quadrupole couplings", "method": {"name": "r²SCAN", "program": "dft", "known_error": "These runs use's own PAW data, which differ from the ground state's."}, "notes": ["The gradients are for atoms at rest. Vzz is the tensor's principal value of largest size. A coupling is the size of eQVzz/h, for the isotope's tabulated quadrupole moment Q (Stone, IAEA, INDC(NDS)-0833, 2021). A site's number counts its element's sites in the structure's order.", "Spin–orbit coupling is left out, which can move the gradients at and beside Au. In our tests it moved some heavy elements' by next to nothing, and Bi's in Bi₂Se₃ by over half."], "caution": "Some of these results are doubtful; see the notes after them.", "structure": {"cell": {"a": 4.369, "c": 10.258}, "sites": [["Ca", "2g", 0, 0.5, 0.2504], ["Pd", "1a", 0, 0, 0], ["Pd", "2g", 0, 0.5, 0.6217], ["Au", "1b", 0.5, 0.5, 0], ["As", "1c", 0.5, 0.5, 0.5], ["As", "1d", 0, 0, 0.5], ["As", "2g", 0, 0.5, 0.8585]], "relaxed_in": "r²SCAN", "starting_structure": "a calculated one from the Alexandria database"}, "values": {"sites": {"Ca": {"Vzz_1e21_V_per_m2": 0.35, "asymmetry": 0.62, "isotope": "43Ca", "quadrupole_coupling_size_MHz": 0.349, "highest_NQR_line_MHz": 0.072}, "Pd1": {"Vzz_1e21_V_per_m2": null}, "Pd2": {"Vzz_1e21_V_per_m2": null}, "Au": {"Vzz_1e21_V_per_m2": -0.86, "asymmetry": 0.0, "Vzz_axis": "along c", "isotope": "197Au", "quadrupole_coupling_size_MHz": 11.4, "highest_NQR_line_MHz": 5.69}, "As1": {"Vzz_1e21_V_per_m2": -9.96, "asymmetry": 0.0, "isotope": "75As", "quadrupole_coupling_size_MHz": 74.9, "highest_NQR_line_MHz": 37.4}, "As2": {"Vzz_1e21_V_per_m2": -10.3, "asymmetry": 0.0, "isotope": "75As", "quadrupole_coupling_size_MHz": 77.6, "highest_NQR_line_MHz": 38.8}, "As3": {"Vzz_1e21_V_per_m2": 4.13, "asymmetry": 0.45, "isotope": "75As", "quadrupole_coupling_size_MHz": 31.0, "highest_NQR_line_MHz": 16.0}}}, "ground_state": {"method": "r²SCAN", "program": "dft", "energy_above_hull_meV_per_atom": 77, "magnetic_order": "none"}, "notes_on_the_results": {"notes": ["In 10²¹ V/m², Vzz comes out as +0.73 (asymmetry 0.00) at Pd1 and −2.55 (asymmetry 0.40) at Pd2. That isn't given as a value, since it's what is left of large parts that cancel, on which our codes have disagreed.", "By Löwdin's projections in the DFT code, Au's d orbitals hold 9.64 electrons, and dxy + dx²−y² − (dxz + dyz)/2 − dz² is +0.02, with z along the axis of Vzz. These counts move charge from anions to cations, so they compare only between sites with like neighbours, and to about 0.03 electron. A positive imbalance makes Vzz more positive, but uneven p orbitals, which aren't counted, often outweigh it.", "The gradient at Au is less sure than the known error says. Those of linear gold(I) were 11 to 38% too small, and those of square-planar gold(III) up to 1.9 mm/s off, most of all where the measured one is near zero.", "At Ca, As1, As2 and As3, a coarser mesh of k-points may change the gradient by up to a quarter, or by 0.04 × 10²¹ V/m² where it is small."]}, "run_times": {"this_property": ["r²SCAN single point with electric field gradients (10 atoms, 2,028 k-points): 2.9 min on 4 vCPUs (Intel Xeon).", "r²SCAN single point with electric field gradients on a coarser k-mesh as a check (10 atoms, 968 k-points): 59 s on 4 vCPUs (Intel Xeon).", "r²SCAN single point (10 atoms, 432 k-points): 25 s on 4 vCPUs (AMD EPYC).", "Together these used 17 vCPU-minutes."]}}